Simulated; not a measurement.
{"formula": "NiHfAsO6", "space_group": "P4_2nm", "property": "effective masses", "method": {"name": "r²SCAN+U without spin–orbit coupling or phonons, as the bare bands' conductivity masses, averaged over each edge's carriers at 300 K", "program": "The DFT code and BoltzTraP2 26.3.1", "known_error": "Our tests don't cover masses that fail their checks, or that are from a gap under 0.1 eV."}, "notes": ["These masses can depend strongly on the U, and with the same U two codes differed by a quarter in one of our tests. Real carriers in such a crystal may hop as small polarons, which are left out.", "The remaining notes are on the crystal's structure and ground state.", "In our tests on oxides, the gap in r²SCAN with a U missed measured ones by 0.5 eV on average, and was about as often too wide as too narrow.", "r²SCAN+U can choose the wrong magnetic order, or give one to a crystal that really has none."], "caution": "Some of these results are doubtful; see the notes after them.", "structure": {"cell": {"a": 4.616, "c": 8.863}, "sites": [["Ni", "2a", 0, 0, 0], ["Hf", "2a", 0, 0, 0.3298], ["As", "2a", 0, 0, 0.666], ["O", "4c", 0.1794, 0.1794, 0.8268], ["O", "4c", 0.1896, 0.1896, 0.5178], ["O", "4c", 0.2139, 0.2139, 0.1658]], "relaxed_in": "r²SCAN+U (U = 2.4 eV on Ni)", "starting_structure": "a calculated one from the Alexandria database"}, "values": {"electron_mass_mₑ": null, "hole_mass_mₑ": null}, "ground_state": {"method": "r²SCAN+U", "program": "dft", "energy_above_hull_meV_per_atom": 156, "magnetic_order": "ferromagnetic", "kind_of_order_is_decided_in_this_method": false}, "notes_on_the_results": {"notes": ["Carrier masses, by BoltzTraP2 on the DFT code's bands in r²SCAN+U without spin–orbit coupling, whose gap is 0.07 eV. They are averaged over the carriers in all of a band edge's valleys at 300 K, with one relaxation time, and over magnetic domains. Below, k is in the reciprocal axes of the conventional cell. The figures in these notes are only a guide, and aren't given as values.", "Electrons, whose edge lies at a point near k = (0.2, 0.19, 0.33): 1.95 mₑ in the ab plane and 33.8 along c, with a harmonic mean of 2.84. Their density-of-states mass, that of one band with both spins which would hold as many carriers as all their valleys do, is 5.57 mₑ. At the edge's own wavevector, the next band of its spin lies 0.42 eV higher. Among the states within 0.1 eV of the edge, that vertical distance falls to about 0.16 eV. The other spin's edge lies about 2.23 eV higher.", "Holes, whose edge lies at Γ: 1.86 mₑ in the ab plane and 2.52 along c, with a harmonic mean of 2.04. Their density-of-states mass, that of one band with both spins which would hold as many carriers as all their valleys do, is 1.37 mₑ. At the edge's own wavevector, the next band of its spin lies 0.54 eV lower. Among the states within 0.1 eV of the edge, that vertical distance falls to about 0.22 eV. The other spin's edge lies about 0.06 eV lower.", "With a gap under 0.1 eV the masses are unsure, since a slight error in the levels could close it, or change a light mass greatly.", "The remaining notes are on the crystal's structure and ground state.", "The magnetic order is undecided, since the lowest states are too close to rank with confidence.", "A distortion to a lower symmetry strains the crystal by up to 1.1% and shifts atoms by up to 0.07 Å, which is averaged out in the structure that is given."]}, "run_times": {"this_property": ["r²SCAN+U single point with band energies, 6 runs (18 atoms, 486 k-points, spin-polarised): from 50 s (bands at 1 k-point) to 2.8 min (bands at 320 k-points) on 16 vCPUs, summing to 10 min.", "BoltzTraP2, band interpolation and Boltzmann transport (18 atoms, 8 bands, 592 irreducible k-points): 9 s on 4 vCPUs (Intel Xeon).", "Together these used 2.8 vCPU-hours."]}}